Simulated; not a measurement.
{"formula": "BaPd5Sb2", "space_group": "Immm", "property": "plasma frequency and Fermi velocity", "method": {"name": "r²SCAN", "program": "The DFT code and BoltzTraP2 26.3.1", "known_error": "In our tests on 28 metals, its plasma frequencies missed the measured ones by 13% in the median and were mostly too high, most of all in the magnets Fe and FeSn, at 1.7 and 2.6 times the measured."}, "notes": ["BoltzTraP2 interpolated the bands from 4063 irreducible k-points. The sums over the Fermi surface are at 300 K, without spin–orbit coupling. The plasma frequency is Drude's, unscreened. All electrons are taken to have one mean free path λ, which isn't calculated. Correlations that make electrons heavier are left out."], "structure": {"cell": {"a": 4.28, "b": 7.292, "c": 10.73}, "sites": [["Ba", "2a", 0, 0, 0], ["Pd", "2d", 0.5, 0, 0.5], ["Pd", "8l", 0, 0.1872, 0.3604], ["Sb", "4j", 0.5, 0, 0.2602]], "relaxed_in": "r²SCAN", "starting_structure": "a calculated one from the Alexandria database"}, "values": {"plasma_frequency_eV": 3.27, "rms_fermi_velocity_1e5_m_per_s": 4.27, "resistivity_times_mean_free_path_1e-16_ohm_m2": 20.9, "lowest_plasma_frequency_eV": 2.59, "highest_plasma_frequency_eV": 3.9, "resistivity_times_mean_free_path_along_best_axis_1e-16_ohm_m2": 14.4, "resistivity_times_mean_free_path_along_worst_axis_1e-16_ohm_m2": 32.2}, "ground_state": {"method": "r²SCAN", "program": "dft", "energy_above_hull_meV_per_atom": 68, "magnetic_order": "none"}, "notes_on_the_results": {"notes": ["The plasma frequency is 3.90 eV along a, 3.17 along b and 2.59 along c, with a root mean square of 3.27. On their own k-mesh, these sums have 0.47 states per eV and atom at the Fermi level.", "The resistivity times λ is 14.4 × 10⁻¹⁶ Ω m² along a, 23.2 along b and 32.2 along c, with a harmonic mean of 20.9."]}, "run_times": {"this_property": ["r²SCAN single point with band energies (8 atoms, 288 k-points, bands at 98 k-points): 22 s on 4 vCPUs (AMD EPYC).", "r²SCAN single point with band energies, 12 runs (8 atoms, 288 k-points): from 11 s (bands at 320 k-points) to 26 s (bands at 1,016 k-points) on 16 vCPUs (AMD EPYC), summing to 4.0 min.", "BoltzTraP2, band interpolation and Boltzmann transport, 4 runs (8 atoms, 6 bands): from 4 s (98 irreducible k-points) to 12 s (1,408 irreducible k-points) on 4 vCPUs (AMD EPYC), summing to 26 s.", "BoltzTraP2, band interpolation and Boltzmann transport (8 atoms, 6 bands, 4,063 irreducible k-points): 1.8 min on 32 vCPUs (AMD EPYC).", "Together these used 2.0 vCPU-hours."]}}